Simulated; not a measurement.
{"formula": "CdZnNi2F8", "space_group": "Cmmm", "property": "altermagnetism and spin splitting", "method": {"name": "r²SCAN+U (U = 2.4 eV on Ni)", "program": "dft", "known_error": "Its classing of a given order agreed with a second analysis for all 137 antiferromagnets in our tests, so it is as sure as the calculated order and structure."}, "notes": ["These values belong to the calculated collinear order, which may well not be the real one, and another order would have others.", "The remaining notes are on the crystal's structure and ground state.", "In our tests on five chlorides and bromides, the gap in r²SCAN with a U was up to 1.5 eV too narrow. We have tested no fluoride, whose gap may be several eV too narrow.", "r²SCAN+U can choose the wrong magnetic order, or give one to a crystal that really has none."], "values": {"is_altermagnet": false, "largest_spin_moment_within_a_sphere_μB": 1.75}, "structure": {"cell": {"a": 6.742, "b": 6.82, "c": 6.378}, "sites": [["Cd", "2a", 0, 0, 0], ["Zn", "2d", 0, 0, 0.5], ["Ni", "4l", 0, 0.5, 0.2581], ["F", "4i", 0, 0.3211, 0], ["F", "4j", 0, 0.3049, 0.5], ["F", "8o", 0.2052, 0, 0.2702]], "relaxed_in": "r²SCAN+U (U = 2.4 eV on Ni)", "starting_structure": "a calculated one from the Alexandria database"}, "ground_state": {"method": "r²SCAN+U", "program": "dft", "energy_above_hull_meV_per_atom": 30, "magnetic_order": "antiferromagnetic"}, "notes_on_the_results": {"notes": ["In the calculated order, spins are parallel out to 3.09 Å, and opposed in all of the Ni–Ni pairs at 3.29 Å. The real crystal's pattern can be another.", "It isn't an altermagnet, since a translation takes one spin's atoms to the other's, which makes the two spins' bands the same at every k-point. None of the orders that were searched is one."]}}